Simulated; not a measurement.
{"formula": "AuSn", "space_group": "Fddd", "property": "Bader charges", "method": {"name": "r²SCAN, with Bader's analysis of the density", "program": "our DFT code", "known_error": "In our tests on over 100 crystals, our DFT code's and VASP's mean charges of an element differed by 0.01 e in the median, and by about 0.3 e at most, in perchlorates, where our DFT code's match a calculation with all the electrons."}, "notes": ["A Bader charge is not an oxidation state: in a salt it's usually smaller, and in an alloy it also counts how the atoms share the space.", "Our own script averages the atoms' charges, and gives any maximum of the density on a bond between two like atoms of a non-metal or metalloid to those atoms.", "Electrons between the atoms, as in an electride, count as an atom's unless the density has a maximum there.", "The values leave out spin–orbit coupling."], "structure": {"origin_choice": 2, "cell": {"a": 7.24, "b": 8.652, "c": 11.459}, "sites": [["Au", "16e", 0.3297, 0.125, 0.125], ["Sn", "16f", 0.125, 0.4118, 0.125]], "relaxed_in": "r²SCAN", "starting_structure": "a calculated one from the Alexandria database"}, "values": {"mean_charges_e": {"Au": -0.74, "Sn": 0.74}, "mean_basin_volumes_Å3": {"Au": 24.4, "Sn": 20.5}}, "ground_state": {"method": "r²SCAN", "program": "our DFT code", "energy_above_hull_meV_per_atom": 41, "magnetic_order": "none"}, "notes_on_the_results": {"notes": ["The remaining notes are on the crystal's structure and ground state.", "The crystal lies 41 meV per atom above another structure of this formula, a measured one (COD 1510301) in space group P6_3/mmc."]}, "run_times": {"this_property": ["Our DFT code, r²SCAN single point with Bader charges (8 atoms, 576 k-points): 28 s on 4 vCPUs (AMD EPYC)."]}}